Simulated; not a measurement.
{"formula": "Sr5SnSe6", "space_group": "C2/m", "property": "electric field gradients and quadrupole couplings", "method": {"name": "r²SCAN+rVV10", "program": "dft", "known_error": "In our tests on 74 crystals, 83 quadrupole couplings of various elements lay typically 10% from the measured ones, and within 25% four times in five, though small ones can be far off."}, "notes": ["The gradients are for atoms at rest. Vzz is the tensor's principal value of largest size. A coupling is the size of eQVzz/h, for the isotope's tabulated quadrupole moment Q (Stone, IAEA, INDC(NDS)-0833, 2021). A site's number counts its element's sites in the structure's order.", "Spin–orbit coupling is left out, which can move the gradients at and beside Sn. In our tests it moved some heavy elements' by next to nothing, and Bi's in Bi₂Se₃ by over half.", "The remaining notes are on the crystal's structure and ground state.", "The gap in r²SCAN+rVV10 is typically 20 to 30% too narrow, by our tests."], "caution": "Some of these results are doubtful; see the notes after them.", "values": {"sites": {"Sr1": {"Vzz_1e21_V_per_m2": 1.15, "asymmetry": 0.27, "Vzz_axis": "towards a neighbouring Se", "isotope": "87Sr", "quadrupole_coupling_size_MHz": 8.47, "highest_NQR_line_MHz": 1.4}, "Sr2": {"Vzz_1e21_V_per_m2": -0.6, "asymmetry": 0.0, "Vzz_axis": "towards a neighbouring Se", "isotope": "87Sr", "quadrupole_coupling_size_MHz": 4.4, "highest_NQR_line_MHz": 0.734}, "Sr3": {"Vzz_1e21_V_per_m2": 0.142, "asymmetry": 0.14, "Vzz_axis": "at 54° to its shortest bond (to Se)", "isotope": "87Sr", "quadrupole_coupling_size_MHz": 1.04, "highest_NQR_line_MHz": 0.174}, "Sn": {"Vzz_1e21_V_per_m2": 0.024, "asymmetry": 0.86}, "Se1": {"Vzz_1e21_V_per_m2": 8.27, "asymmetry": 0.03}, "Se2": {"Vzz_1e21_V_per_m2": 8.32, "asymmetry": 0.01}}}, "structure": {"cell": {"a": 7.608, "b": 13.177, "c": 7.607, "beta": 109.46}, "sites": [["Sr", "2a", 0, 0, 0], ["Sr", "4g", 0, 0.3343, 0], ["Sr", "4h", 0, 0.1669, 0.5], ["Sn", "2d", 0, 0.5, 0.5], ["Se", "4i", 0.2522, 0, 0.7477], ["Se", "8j", 0.2479, 0.3349, 0.7483]], "relaxed_in": "r²SCAN+rVV10", "starting_structure": "a calculated one from the Alexandria database"}, "ground_state": {"method": "r²SCAN+rVV10", "program": "dft", "energy_above_hull_meV_per_atom": 24, "magnetic_order": "none"}, "notes_on_the_results": {"notes": ["Where the asymmetry is near 1, Vzz's sign and axis say little."]}, "run_times": {"this_property": ["r²SCAN+rVV10 single point with electric field gradients (12 atoms, 5×5×5 k-mesh): 10 s on 16 vCPUs (AMD EPYC)."]}}